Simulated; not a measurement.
{"capacitor": "A film of polar (Pca2₁) Hf₀.₅Zr₀.₅O₂ (001), 8 cation planes thick, at the polar bulk's lattice, between Mo(110) electrodes, with Ge in place of all the outermost cations at the top face", "model": "It's a periodic stack at 0 K, which starts as one domain with abrupt, coherent interfaces, though the search may move their outermost anions. One slab of the electrode joins the film's top to the next image's bottom, which shorts the capacitor. The cell's area is 79.2 Å², each plane has 6 of the film's cations, and the electrodes are strained onto it. The alloy is one ordered arrangement, with the same composition in every layer, so its gap can differ from a random alloy's. Unless a change is named, the film starts stoichiometric, with each face ending in half of a plane of O, one for each outermost cation. Polarisation is counted from the cubic fluorite's, with every O kept between its two planes of cations.", "method": "Plane-wave PAW DFT in VASP 6.6.1 at 520 eV, with 2 irreducible k-points, Gaussian smearing of 0.15 eV and no spin. For each face the learned potential PET-MAD proposed structures, from a basin-hopping search of the registry and the outermost atoms' places, at one orientation of the electrode. Where it found several low ones, they were ranked by three DFT steps each, in a film of 6 cation planes whose middle was held as in the bulk. The whole stack's atoms and its third cell vector were then relaxed in r²SCAN+rVV10, with PET-MAD proposing the steps. Every other method is a single point on that structure. A barrier is the distance from the Fermi level to the film's band edge, extrapolated to its outermost cations along the straight line of the electrostatic potential at its middle's atoms, whose slope is the field. In a polar (001) fluorite that line is fitted with a tail from each face, which falls to 31% a plane, so its field is the one that the middle would have without the faces' distortions. r²SCAN+rVV10's edges are those of a crystal that repeats the film's middle, on a Γ-centred mesh and without spin–orbit coupling. Each other method's edges are those, moved by its difference from r²SCAN+rVV10 in the bulk. r²SCAN+rVV10, PBEsol, LDA and RPBE, whose gaps are too small, are each self-consistent in the whole stack. The values with HSE06's edges keep r²SCAN+rVV10's potential and Fermi level in the stack. The polarisation is the Berry phase of the crystal that repeats the middle, and the displacement field adds the electrons' response to the film's field, by PBEsol's optical permittivity. A layer's offset is null where it lacks a fifth or more of the bulk's anions. A contact is a pair within 1.2 times the sum of its covalent radii, and isn't a bond where anions lie between two metals.", "known_errors": "These ideal interfaces miss our marks against measured ones, which are rough, oxidised and full of defects. Our 52 barriers with HSE06's edges are a mean of 0.6 eV (28%) off, counting three that we couldn't calculate as wholly wrong, and their changes between electrodes 0.47 eV (94%), with 71% of signs right. In GaN the Fermi level always came out too near the valence band, by up to 1.2 eV. In our own tests, HSE06 in the whole stack differed from its edges alone by a mean of 0.15 eV, and by up to 0.7 (25%). An electrode twice as thick moved two stacks' barriers by up to 0.07 eV (3%), and Quantum ESPRESSO matched VASP's PBEsol barriers to a mean of 0.01 eV (under 1%). The barriers' changes on switching also miss our mark. Eight are a mean of 0.7 eV (130%) from measured ones, which is worse than guessing no change. SrRuO₃'s screening length on BaTiO₃ is 2.1 and 3.4 times two measured ones. An electrode twice as thick moved two stacks' changes by 0.05 eV (14 and 10%). The four built-in voltages that we checked against measurements were a mean of 1.3 V (about 190%) off, and two had the wrong sign. These energies have no measured values to be checked against. Faces of nearly the same energy can have very different barriers, and the search can miss a lower one. Between HfO₂, Hf₀.₅Zr₀.₅O₂ and ZrO₂ on one electrode, beyond the usual shift between those films, 30% of the barriers differed by over 0.25 eV (14% of their mean), and the worst by 2.5 eV, which can reverse the change on switching. So such a difference may come from the face that was found, and not from the film or electrode.", "numerical_checks": {"polarised_upwards": "The relaxation took 6 DFT points, and left a largest force of 0.059 eV/Å. With the faces' tails fitted, r²SCAN+rVV10's voltage across the film, as the top's barrier less the bottom's, is -0.48 V, where a plain line gives -0.49. A single point with spin ended with no moment over 0.05 µB. A finer k-mesh moves PBEsol's barriers by up to 0.014 eV (0.4% of its gap), and the voltage across the film from -0.395 to -0.406 V (by 3%).", "polarised_downwards": "The relaxation took 8 DFT points, and left a largest force of 0.022 eV/Å. With the faces' tails fitted, r²SCAN+rVV10's voltage across the film, as the top's barrier less the bottom's, is 1.25 V, where a plain line gives 1.18. A single point with spin ended with no moment over 0.05 µB. A finer k-mesh moves PBEsol's barriers by up to 0.017 eV (0.4% of its gap), and the voltage across the film from 1.146 to 1.146 V (by 0%)."}, "doubts": ["Some of these results are doubtful; see the notes after them."], "the_film's_bulk": {"lattice": "stress-free", "atoms_in_its_cell": 12, "that_cell's_r²SCAN+rVV10_edges_A": [5.245, 5.035, 5.057], "angles_deg": [90.0, 90.0, 90.0], "gaps_eV": {"r²SCAN+rVV10": 4.59, "PBEsol": 4.03, "LDA": 3.97, "RPBE": 4.14, "TASK": 5.33, "HSE06": 5.75}, "the_polar_phase's_r²SCAN+rVV10_polarisation_across_the_film_uC_per_cm2": 54.7, "its_PBEsol_optical_permittivity": 5.22}, "the_electrodes": {"crystal": "bcc Mo", "face": "Mo(110)", "r²SCAN+rVV10_bulk_a_b_c_A": [3.14, 3.14, 3.14], "principal_strains_to_fit_the_film_percent": [2.6, 0.7], "atomic_planes": 5, "atoms_in_its_first_plane": {"Mo": 11}}, "on_switching": {"about": "Each polarity has its own lowest interfaces, so these include any change in their bonding or registry, which a real electrode may not follow. The effective screening length is ε₀ times the barrier's change over the displacement field's, and is negative where that bonding outweighs the imperfect screening.", "the_bottom_electrode": {"electron_barrier_with_the_polarisation_pointing_away_less_towards_it_eV": {"r²SCAN+rVV10": 0.05, "PBEsol": 0.05, "LDA": 0.06, "RPBE": 0.04, "the_methods_agree_in_sign": "too close to tell", "PBEsol_on_a_finer_k-mesh": 0.05}, "r²SCAN+rVV10_effective_screening_length_A": 0.005}, "the_top_electrode": {"electron_barrier_with_the_polarisation_pointing_away_less_towards_it_eV": {"r²SCAN+rVV10": 1.68, "PBEsol": 1.49, "LDA": 1.49, "RPBE": 1.53, "the_methods_agree_in_sign": "yes", "PBEsol_on_a_finer_k-mesh": 1.5}, "r²SCAN+rVV10_effective_screening_length_A": 0.173}, "built-in_voltage_as_the_top's_electron_barrier_less_the_bottom's_interpolated_to_no_displacement_field_V": {"r²SCAN+rVV10": 0.49, "PBEsol": 0.47, "LDA": 0.5, "RPBE": 0.46, "the_methods_agree_in_sign": "yes"}, "mean_of_the_two_electron_barriers_upwards_less_downwards_eV": {"r²SCAN+rVV10": -0.81, "PBEsol": -0.72, "LDA": -0.72, "RPBE": -0.74, "the_methods_agree_in_sign": "yes"}, "energy_polarised_upwards_less_downwards_J_per_m2": {"r²SCAN+rVV10": -0.29, "PBEsol": -0.26, "LDA": -0.3, "RPBE": -0.18, "the_methods_agree_in_sign": "yes", "PBEsol_on_a_finer_k-mesh": -0.27}, "r²SCAN+rVV10_voltage_on_the_top_electrode_that_would_make_both_equally_stable_to_first_order_V": 0.34}, "what_the_change_does": {"about": "These are against the same capacitor with no change. The changed face was searched afresh, so they include any change in its reconstruction or registry, which can outweigh a small change's own effect.", "without_the_change": "It stays polar, with 98% of the bulk's polarisation across its middle.", "polarised_upwards": {"outcome": "It stays polar, with 91% of the bulk's polarisation across its middle.", "shift_of_the_top's_electron_barrier_eV": {"r²SCAN+rVV10": -0.45, "PBEsol": -0.37, "LDA": -0.33, "RPBE": -0.41, "the_methods_agree_in_sign": "yes"}}, "polarised_downwards": {"outcome": "It stays polar, with 75% of the bulk's polarisation across its middle, though at a face it became distorted.", "shift_of_the_top's_electron_barrier_eV": {"r²SCAN+rVV10": 1.15, "PBEsol": 1.05, "LDA": 1.09, "RPBE": 1.06, "the_methods_agree_in_sign": "yes"}}}, "polarised_upwards": {"outcome": "It stays polar, with 91% of the bulk's polarisation across its middle.", "between_the_outermost_cation_planes_A": 17.44, "barriers_at_the_bottom_and_top_eV": {"HSE06's edges on r²SCAN+rVV10's line-up": {"for_electrons": [1.95, 1.46], "for_holes": [3.79, 4.27]}, "r²SCAN+rVV10": {"for_electrons": [1.52, 1.04], "for_holes": [3.05, 3.54]}, "PBEsol": {"for_electrons": [1.28, 0.89], "for_holes": [2.73, 3.12]}, "LDA": {"for_electrons": [1.24, 0.87], "for_holes": [2.72, 3.08]}, "RPBE": {"for_electrons": [1.34, 0.92], "for_holes": [2.78, 3.2]}, "PBEsol_on_a_finer_k-mesh": {"for_electrons": [1.3, 0.89], "for_holes": [2.71, 3.12]}}, "upward_field_in_the_film_MV_per_cm": {"r²SCAN+rVV10": -2.8, "PBEsol": -2.3, "LDA": -2.1, "RPBE": -2.4}, "r²SCAN+rVV10_in_the_middle": {"upward_polarisation_of_its_structure_at_no_field_uC_per_cm2": 49.7, "upward_displacement_field_uC_per_cm2": 48.4, "strain_across_the_film_percent": 0.2}, "r²SCAN+rVV10_cation_planes_from_the_bottom": {"height_A": [0.0, 2.5, 5.04, 7.58, 10.11, 12.65, 15.16, 17.44], "cations'_offset_above_their_layer's_anions_A": [null, 0.25, 0.26, 0.27, 0.27, 0.27, 0.28, null], "that_offset_in_the_bulk_A": [0.29, 0.29, 0.29, 0.29, 0.29, 0.29, 0.29, 0.29], "states_at_the_Fermi_level_per_eV_and_cation": [0.1, 0.006, 0.00035, 3.9e-05, 0.00024, 0.0017, 0.016, 0.08], "cations'_mean_Bader_charge_e": [2.44, 2.67, 2.67, 2.67, 2.67, 2.67, 2.67, 1.45]}, "r²SCAN+rVV10_interfaces": {"bottom": {"outermost_cations_to_the_electrode's_first_plane_A": 2.77, "that_plane's_buckling_A": 0.28, "outermost_non-metals'_heights_beyond_those_cations_A": {"O": [1.11, 1.16, 1.19, 1.33, 1.33, 1.47]}, "contacts_from_the_film_to_the_electrode": [{"pair": "O–Mo", "per_nm2": 18.9, "shortest_and_mean_A": [2.08, 2.19]}, {"pair": "Hf–Mo", "per_nm2": 12.6, "shortest_and_mean_A": [2.94, 3.4]}, {"pair": "Zr–Mo", "per_nm2": 13.9, "shortest_and_mean_A": [2.94, 3.39]}], "Bader_charge_of_the_electrode's_nearer_half_e_per_nm2": 2.97, "outermost_non-metals'_mean_Bader_charges_e": {"O": -1.25}, "search": "PET-MAD relaxed 192 structures, and DFT tried 4. In J/m² over the chosen one they had 0.00, 0.04, 0.14, 0.15 in r²SCAN+rVV10, roughly, and 0.00, 0.05, 0.10, 0.11 on PET-MAD."}, "top": {"outermost_cations_to_the_electrode's_first_plane_A": 2.4, "that_plane's_buckling_A": 0.31, "outermost_non-metals'_heights_beyond_those_cations_A": {"O": [0.27, 0.35, 1.05, 1.08, 1.11, 1.16]}, "contacts_from_the_film_to_the_electrode": [{"pair": "O–Mo", "per_nm2": 17.7, "shortest_and_mean_A": [1.99, 2.12]}, {"pair": "Ge–Mo", "per_nm2": 17.7, "shortest_and_mean_A": [2.48, 2.85]}], "this_face_has_reacted": "The electrode took 4 of the film's O in each cell, against 6 of its cations in a plane.", "Bader_charge_of_the_electrode's_nearer_half_e_per_nm2": 5.29, "outermost_non-metals'_mean_Bader_charges_e": {"O": -1.14}, "search": "PET-MAD relaxed 192 structures, and DFT tried 4. In J/m² over the chosen one they had 0.01, 0.00, 0.08, 0.25 in r²SCAN+rVV10, roughly, and -0.00, 0.00, 0.11, 0.14 on PET-MAD."}}, "r²SCAN+rVV10_structure": {"formula": "O96Hf21Zr21Ge6Mo55", "cell_A": [[5.245, 0.0, 0.0], [0.005, 15.105, 0.0], [-1.879, -6.962, 31.304]], "only_these_atoms_are_printed": "those from 0.7 Å inside the outermost cations' planes to 3.7 Å outside", "atoms_x_y_z_A": "Mo 3.41 13.16 -2.92; Mo 0.68 14.69 -2.91; Mo 2.10 6.37 -2.89; Mo 4.91 5.03 -2.83; Mo 3.88 10.61 -2.82; Mo 2.43 3.54 -2.73; Mo 0.97 11.87 -2.71; Mo 1.53 9.31 -2.71; Mo 3.00 0.81 -2.67; Mo 4.38 7.67 -2.66; Mo 5.19 2.12 -2.65; O 1.34 5.01 -1.47; O 4.13 3.72 -1.33; O 3.39 9.18 -1.33; O 0.72 13.44 -1.19; O 3.31 14.32 -1.16; O 0.64 8.32 -1.11; Hf 5.07 14.98 -0.05; Zr 2.45 7.65 -0.03; Zr 2.43 12.70 -0.03; Hf 5.08 10.00 -0.01; Zr 2.60 2.52 0.02; Hf 5.13 5.00 0.09; O 0.82 1.57 0.65; O 3.42 5.99 0.69; Ge 0.23 2.88 17.35; Ge 0.29 12.78 17.39; Ge 2.84 9.70 17.39; Ge 2.91 14.90 17.41; Ge 2.84 5.08 17.54; Ge 0.26 7.37 17.56; O 4.69 5.67 17.71; O 2.07 6.75 17.79; O 5.17 10.40 18.49; O 3.13 2.20 18.52; O 2.42 11.94 18.55; O 0.64 0.68 18.60; Mo 4.95 2.24 19.69; Mo 3.38 10.43 19.70; Mo 2.27 3.62 19.72; Mo 0.82 9.05 19.75; Mo 0.62 11.85 19.76; Mo 2.45 0.77 19.78; Mo 4.58 5.00 19.87; Mo 1.63 6.32 19.95; Mo 3.89 7.66 19.98; Mo 3.01 13.24 19.99; Mo 0.09 14.47 20.00"}}, "polarised_downwards": {"outcome": "It stays polar, with 75% of the bulk's polarisation across its middle, though at a face it became distorted.", "between_the_outermost_cation_planes_A": 17.64, "barriers_at_the_bottom_and_top_eV": {"HSE06's edges on r²SCAN+rVV10's line-up": {"for_electrons": [1.89, 3.14], "for_holes": [3.9, 2.65]}, "r²SCAN+rVV10": {"for_electrons": [1.47, 2.72], "for_holes": [3.16, 1.92]}, "PBEsol": {"for_electrons": [1.23, 2.38], "for_holes": [2.84, 1.69]}, "LDA": {"for_electrons": [1.18, 2.36], "for_holes": [2.83, 1.66]}, "RPBE": {"for_electrons": [1.3, 2.45], "for_holes": [2.88, 1.73]}, "PBEsol_on_a_finer_k-mesh": {"for_electrons": [1.25, 2.39], "for_holes": [2.82, 1.67]}}, "upward_field_in_the_film_MV_per_cm": {"r²SCAN+rVV10": 7.1, "PBEsol": 6.5, "LDA": 6.7, "RPBE": 6.5}, "r²SCAN+rVV10_in_the_middle": {"upward_polarisation_of_its_structure_at_no_field_uC_per_cm2": -41.0, "upward_displacement_field_uC_per_cm2": -37.7, "strain_across_the_film_percent": 0.3}, "r²SCAN+rVV10_cation_planes_from_the_bottom": {"height_A": [0.0, 2.51, 5.04, 7.57, 10.11, 12.66, 15.19, 17.64], "cations'_offset_above_their_layer's_anions_A": [null, -0.22, -0.23, -0.23, -0.23, -0.21, -0.16, null], "that_offset_in_the_bulk_A": [-0.29, -0.29, -0.29, -0.29, -0.29, -0.29, -0.29, -0.29], "states_at_the_Fermi_level_per_eV_and_cation": [0.15, 0.0069, 0.00055, 3.9e-05, 3e-05, 0.00043, 0.0035, 0.044], "nearest_phase_of_each_pair_of_neighbouring_layers": ["polar downwards", "polar downwards", "polar downwards", "polar downwards", "polar downwards", "polar downwards, but distorted", "distorted"], "cations'_mean_Bader_charge_e": [2.32, 2.66, 2.67, 2.67, 2.67, 2.67, 2.68, 1.55]}, "r²SCAN+rVV10_interfaces": {"bottom": {"outermost_cations_to_the_electrode's_first_plane_A": 2.62, "that_plane's_buckling_A": 0.32, "outermost_non-metals'_heights_beyond_those_cations_A": {"O": [0.34, 0.4, 0.55, 0.91, 0.94, 1.1]}, "contacts_from_the_film_to_the_electrode": [{"pair": "O–Mo", "per_nm2": 11.4, "shortest_and_mean_A": [2.1, 2.17]}, {"pair": "Hf–Mo", "per_nm2": 13.9, "shortest_and_mean_A": [2.81, 3.32]}, {"pair": "Zr–Mo", "per_nm2": 13.9, "shortest_and_mean_A": [2.83, 3.22]}], "the_film_is_reconstructed_here": "Its atoms under the outermost cations lie up to 1.2 Å from the bulk's sites.", "Bader_charge_of_the_electrode's_nearer_half_e_per_nm2": 0.58, "outermost_non-metals'_mean_Bader_charges_e": {"O": -1.26}, "search": "PET-MAD relaxed 192 structures, and DFT tried 4. In J/m² over the chosen one they had 0.17, 0.00, 0.04, 0.03 in r²SCAN+rVV10, roughly, and -0.03, 0.00, 0.01, 0.01 on PET-MAD."}, "top": {"outermost_cations_to_the_electrode's_first_plane_A": 2.52, "that_plane's_buckling_A": 0.46, "outermost_non-metals'_heights_beyond_those_cations_A": {"O": [1.18, 1.27, 1.3, 1.32, 1.34, 1.35]}, "contacts_from_the_film_to_the_electrode": [{"pair": "O–Mo", "per_nm2": 22.7, "shortest_and_mean_A": [1.98, 2.07]}, {"pair": "Ge–Mo", "per_nm2": 16.4, "shortest_and_mean_A": [2.58, 2.91]}], "the_film_is_reconstructed_here": "Its atoms under the outermost cations lie up to 0.7 Å from the bulk's sites.", "this_face_has_reacted": "The electrode took 6 of the film's O in each cell, against 6 of its cations in a plane.", "Bader_charge_of_the_electrode's_nearer_half_e_per_nm2": 7.03, "outermost_non-metals'_mean_Bader_charges_e": {"O": -1.05}, "search": "PET-MAD relaxed 192 structures, and DFT tried 4. In J/m² over the chosen one they had 0.00, 0.15, 0.11, 0.10 in r²SCAN+rVV10, roughly, and 0.00, 0.09, 0.09, 0.10 on PET-MAD."}}, "r²SCAN+rVV10_structure": {"formula": "O96Ge6Hf21Zr21Mo55", "cell_A": [[5.245, 0.0, 0.0], [0.005, 15.105, 0.0], [-0.651, 4.063, 31.474]], "only_these_atoms_are_printed": "those from 0.7 Å inside the outermost cations' planes to 3.7 Å outside", "atoms_x_y_z_A": "Mo 2.85 0.65 -2.76; Mo 0.01 2.04 -2.73; Mo 1.29 8.88 -2.66; Mo 0.95 11.65 -2.64; Mo 2.24 3.40 -2.64; Mo 1.61 6.16 -2.64; Mo 3.99 7.50 -2.62; Mo 3.87 10.28 -2.61; Mo 4.61 4.90 -2.55; Mo 0.57 14.39 -2.50; Mo 3.27 12.92 -2.44; O 4.02 1.19 -1.10; O 3.69 3.77 -0.94; O 3.84 8.86 -0.91; O 1.19 9.00 -0.55; O 0.67 14.42 -0.40; O 3.28 13.30 -0.34; Zr 2.53 10.37 -0.12; Zr 2.48 5.22 -0.11; Hf 5.22 7.52 -0.09; Hf 5.17 12.58 -0.02; Zr 2.55 0.05 0.08; Hf 4.99 2.57 0.26; Ge 0.48 9.73 17.55; Ge 3.08 7.84 17.58; Ge 3.18 2.77 17.64; Ge 0.62 14.80 17.68; Ge 3.24 12.81 17.68; Ge 0.51 4.71 17.69; O 2.88 10.30 18.82; O 0.83 2.06 18.91; O 5.16 7.41 18.94; O 0.13 11.78 18.96; O 3.63 0.54 18.97; O 2.68 6.00 18.99; Mo 3.84 8.89 19.89; Mo 1.14 10.26 20.01; Mo 2.63 2.01 20.05; Mo 0.18 0.58 20.11; Mo 3.61 11.67 20.11; Mo 5.14 3.43 20.12; Mo 1.57 7.49 20.14; Mo 4.42 6.05 20.23; Mo 3.06 14.29 20.33; Mo 0.73 13.08 20.34; Mo 2.10 4.69 20.36"}}, "notes_on_the_results": {"doubts": ["With the film polarised upwards, the top face reacted in the search and isn't abrupt, as the electrode took 4 of the film's O in each cell, against 6 of its cations in a plane.", "With the film polarised downwards, the top face reacted in the search and isn't abrupt, as the electrode took 6 of the film's O in each cell, against 6 of its cations in a plane."]}, "run_times": ["r²SCAN+rVV10 relaxation of the film's bulk crystal in VASP (12 atoms): 974 s on 32 vCPUs (AMD EPYC).", "r²SCAN+rVV10, PBEsol, LDA, RPBE, TASK band edges of the film's bulk crystal in VASP (12 atoms): 110 s on 32 vCPUs (AMD EPYC).", "HSE06 band edges of the film's bulk crystal in VASP (12 atoms): 2,856 s on 32 vCPUs (AMD EPYC).", "r²SCAN+rVV10 Berry phases and PBEsol optical permittivity of the film's bulk crystal in VASP (12 atoms): 1,084 s on 32 vCPUs (AMD EPYC).", "r²SCAN+rVV10 relaxation of an electrode's bulk crystal in VASP (2 atoms): 164 s on 16 vCPUs (AMD EPYC).", "search for an interface's structure with the learned potential PET-MAD, 4 runs (127 atoms): 700 to 1,125 s each on 32 vCPUs (AMD EPYC).", "first relaxation of a capacitor with the learned potential PET-MAD, 18 runs (163 to 199 atoms): 17 to 55 s each on 8 vCPUs (AMD EPYC).", "r²SCAN+rVV10 relaxation of a capacitor in VASP, with steps from PET-MAD, 18 runs (163 to 199 atoms): 1,521 to 5,645 s each on 32 vCPUs (AMD EPYC, Intel Xeon).", "r²SCAN+rVV10 single point of a capacitor in VASP, with Bader charges by critic2, 3 runs (199 atoms): 1,379 to 2,092 s each on 32 vCPUs (AMD EPYC, Intel Xeon).", "PBEsol, LDA, RPBE single points of a capacitor in VASP, 3 runs (199 atoms): 1,469 to 2,089 s each on 32 vCPUs (AMD EPYC).", "PBEsol single point of a capacitor in VASP, 3 runs (199 atoms): 1,178 to 1,500 s each on 32 vCPUs (AMD EPYC, Intel Xeon).", "r²SCAN+rVV10 single point of a capacitor with spin in VASP, 3 runs (199 atoms): 3,435 to 4,545 s each on 32 vCPUs (AMD EPYC, Intel Xeon).", "single points of a capacitor in VASP, with no result, 2 runs: 1,803 to 2,633 s each on 32 vCPUs (AMD EPYC, Intel Xeon).", "r²SCAN+rVV10 band edges and Berry phase of a crystal that repeats the film's middle in VASP, 3 runs (12 atoms): 78 to 83 s each on 32 vCPUs (AMD EPYC, Intel Xeon).", "TASK single point of a capacitor in VASP (199 atoms): 3,344 s on 32 vCPUs (AMD EPYC)."]}